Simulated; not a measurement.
{"formula": "Ba2MnPuO6", "space_group": "Fm-3m", "property": "relaxed structure and formation energy", "method": {"name": "r²SCAN+U (U = 1.7 eV on Mn and 1 eV on Pu)", "program": "dft", "known_error": "On 18 oxides and halides of Np and Pu in our tests, each left out of the fit of its elements' energies, it missed measured formation enthalpies by 0.04 eV per atom on average, but, partly against estimated enthalpies, it put some halides 0.05 to 0.27 too low."}, "notes": ["A learned potential took the relaxation's first steps, and DFT finished it. No distortion of lower symmetry was looked for, except any that an order of spins or orbitals brings, so the crystal may be unstable against one.", "The values with spin–orbit coupling rest on a further run, with no atom moved and the spins started along c. All the others leave it out.", "The hull is built from a list of measured and predicted phases of these elements, in the same method. Most of those were relaxed by a learned potential and then loosely by DFT, which in a few left the potential's cell as it was.", "The energies of the metals with a U, and of O₂, F₂ and Cl₂, each have a shift that is fitted to measured formation enthalpies.", "The density takes Pu's mass number as 244.", "The formation energy is relative to bcc Ba, Mn's fitted energy, Pu's fitted energy and O₂'s fitted energy.", "Our list of phases has no other structure of this formula, so none was compared.", "The relaxed crystal is itself among the listed phases, one from the Materials Project.", "The moments on plutonium are the spins alone, without the orbital moment, which opposes the spin and is usually as large or larger. The real moments on plutonium, and their order, may be quite different, or they may vanish.", "Plutonium has no stable isotope, so this crystal is radioactive.", "Its gap is called direct or indirect in the zone of the magnetic cell, which is twice as large as the crystal's primitive cell and folds its bands.", "The formation energy isn't corrected for spin–orbit coupling.", "In our tests on oxides, the gap in r²SCAN with a U missed measured ones by 0.5 eV on average, and was about as often too wide as too narrow.", "With spin–orbit coupling a gap in r²SCAN+U is usually too narrow, so it needn't be nearer the real one than the gap without.", "r²SCAN+U can choose the wrong magnetic order, or give one to a crystal that really has none."], "caution": "Some of these results are doubtful; see the notes after them.", "values": {"formation_energy_eV_per_atom": -2.948, "energy_above_hull_meV_per_atom": 25, "band_gap_eV": 1.19, "gap_is_direct": true, "least_direct_gap_eV": 1.19, "density_g_per_cm3": 7.83, "volume_Å3_per_atom": 14.21, "magnetic_order": "antiferromagnetic", "kind_of_order_is_decided_in_this_method": true, "net_moment_μB_per_formula_unit": 0.0, "band_gap_with_spin_orbit_eV": 0.83, "dimensions_of_bonding": 3, "is_polar": false, "nearest_neighbours_Å": {"Mn–O": 1.94, "Pu–O": 2.2, "Ba–O": 2.93}, "neighbours": {"Ba": "12 O at 2.93 Å [BaO₁₂ cuboctahedron]", "Mn": "6 O at 1.94 Å [MnO₆ octahedron]", "Pu": "6 O at 2.20 Å [PuO₆ octahedron]", "O": "1 Mn at 1.94 Å, 1 Pu at 2.20 Å and 4 Ba at 2.93 Å"}, "shortest_distances_of_other_pairs_Å": {"Ba–Mn": 3.59, "Ba–Pu": 3.59}, "lowest_mixture_of_other_formulas": [{"formula": "Ba4Mn3PuO12", "space_group": "R-3m", "share_of_atoms": 0.667, "formation_energy_eV_per_atom": -2.77, "structure_is_by_analogy": true}, {"formula": "BaPuO3", "space_group": "Pnma", "share_of_atoms": 0.333, "formation_energy_eV_per_atom": -3.381, "structure_is_from": "the Materials Project"}], "energy_above_that_mixture_meV_per_atom": 25}, "structure": {"cell": {"a": 8.284}, "sites": [["Ba", "8c", 0.25, 0.25, 0.25], ["Mn", "4a", 0, 0, 0], ["Pu", "4b", 0.5, 0.5, 0.5], ["O", "24e", 0.234, 0, 0]], "relaxed_in": "r²SCAN+U (U = 1.7 eV on Mn and 1 eV on Pu)", "before_relaxation": {"source": "a calculated one from the Materials Project", "space_group": "Fm-3m", "cell": {"a": 8.495}, "sites": [["Ba", "8c", 0.25, 0.25, 0.25], ["Mn", "4a", 0, 0, 0], ["Pu", "4b", 0.5, 0.5, 0.5], ["O", "24e", 0.254, 0, 0]]}}, "notes_on_the_results": {"notes": ["Through its 12 O, Ba shares faces with 6 Ba, 4 Mn and 4 Pu, and corners with 12 Ba. Through its 6 O, Mn shares faces with 8 Ba, and corners with 6 Pu. Through its 6 O, Pu shares faces with 8 Ba, and corners with 6 Mn.", "An order of the f orbitals shifts atoms by up to 0.05 Å, which is averaged out in the structure that is given. Before that averaging, Mn has 6 O (2 at 1.92 and 4 at 1.95 Å).", "Occupations of the d and f shells' natural orbitals, out of 1 for each spin, with U = 1.7 eV on Mn and 1 eV on Pu: Mn, majority 0.99 × 3, 0.55, 0.51 and minority 0.30, 0.29, 0.12 × 2, 0.11; Pu, majority 0.99 × 2, 0.97, 0.96, 0.17, 0.15, 0.13 and minority 0.12 × 3, 0.07, 0.06 × 2, 0.00. These 5f orbitals are found without spin–orbit coupling, which would mix them, so the real states are combinations of them.", "The electrons with a U may settle in several states, and this is the lowest that a search found in this cell. The orbitals with a U have less symmetry than the starting structure, and the atoms were free to follow."]}, "run_times": {"relaxation_and_ground_state": ["r²SCAN+U single point, 16 runs (spin-polarised): from 9 s to 5.2 min (both of those: 10 atoms, 4×4×4 k-mesh) on 4 vCPUs, summing to 13 min.", "r²SCAN+U search for the lowest filling of the orbitals, 4 runs (spin-polarised, light settings): from 17 s to 2.8 min (both of those: 10 atoms, 16 k-points) on 4 vCPUs, summing to 4.2 min.", "r²SCAN+U relaxation, 2 runs (10 atoms, spin-polarised): 53 s (4×4×4 k-mesh, 9 steps) and 1.9 min (5×5×5 k-mesh, 13 steps) on 4 vCPUs (AMD EPYC).", "r²SCAN+U relaxation, 5 runs (spin-polarised): from 18 s (10 atoms, 5×5×5 k-mesh, 4 steps) to 5.5 min (20 atoms, 150 k-points, 5 steps) on 16 vCPUs (Intel Xeon), summing to 13 min.", "r²SCAN+U single point with band energies, 3 runs (20 atoms, spin-polarised): from 26 s (24 k-points, bands at 12 k-points) to 65 s (150 k-points, bands at 24 k-points) on 16 vCPUs, summing to 2.4 min.", "r²SCAN+U+SOC single point with band energies, 2 runs (20 atoms, 24 k-points): 2.5 min (bands at 12 k-points) and 6.8 min (with a search for the band edges over many further k-points) on 16 vCPUs.", "Together these used 8.0 vCPU-hours."]}}